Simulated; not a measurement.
{"formula": "Tl4BiCl7", "space_group": "C2/m", "property": "spin–orbit splittings at the band edges", "method": {"name": "r²SCAN with spin–orbit coupling", "program": "dft", "known_error": "In our tests on 11 semiconductors with no atom heavier than tellurium, r²SCAN's split-off energies were typically 5% under the measured ones (in Carrier and Wei, arXiv:cond-mat/0403409), while its gaps are usually too narrow, and its spin splittings have had only one test against measurement (Sakano et al., arXiv:1205.3005)."}, "notes": ["The bands, and so the gap, were made self-consistent with spin–orbit coupling, with no atom moved.", "The crystal has an inversion, which with time reversal keeps every level twofold, so no band's spins are split.", "Coordinates of k are in the reciprocal axes of the conventional cell.", "The remaining notes are on the crystal's structure and ground state.", "Without spin–orbit coupling, the gap in r²SCAN+rVV10 of a compound of Pb, Bi or Po can be far wider than the real one, as it is in PbTe and Bi₂Te₃.", "With spin–orbit coupling a gap in r²SCAN+rVV10 is usually too narrow, so it needn't be nearer the real one than the gap without."], "structure": {"cell": {"a": 19.53, "b": 5.357, "c": 7.191, "beta": 103.87}, "sites": [["Tl", "4i", 0.2983, 0, 0.7816], ["Tl", "4i", 0.4166, 0, 0.3668], ["Bi", "2a", 0, 0, 0], ["Cl", "2b", 0, 0.5, 0], ["Cl", "4i", 0.0765, 0, 0.3634], ["Cl", "4i", 0.124, 0, 0.8915], ["Cl", "4i", 0.2719, 0, 0.3449]], "relaxed_in": "r²SCAN+rVV10", "starting_structure": "a calculated one from the Alexandria database"}, "values": {"r²SCAN_gap_without_the_coupling_eV": 2.1, "r²SCAN_gap_with_the_coupling_eV": 1.58, "valence_top_at": "near k = (0.04, 0.46, 0)", "conduction_bottom_at": "zone-boundary point k = (0.5, 0.5, −0.5)", "valence_spin_splitting_meV": 0, "valence_spin_splitting_coefficient_α_eV_Å": 0, "conduction_spin_splitting_meV": 0, "conduction_spin_splitting_coefficient_α_eV_Å": 0}, "ground_state": {"method": "r²SCAN+rVV10", "program": "dft", "energy_above_hull_meV_per_atom": 64, "magnetic_order": "none"}, "notes_on_the_results": {"notes": ["Without the coupling, neither edge is a threefold level that lies clear of the other bands, so no split-off energy is given."]}, "run_times": {"this_property": ["r²SCAN single point, 2 runs (12 atoms): 6 s (36 k-points) and 11 s (120 k-points) on 4 vCPUs (AMD EPYC).", "r²SCAN single point with band energies (12 atoms, 36 k-points, bands at 80 k-points): 5 s on 16 vCPUs (AMD EPYC).", "r²SCAN single point with band energies, 2 runs (12 atoms, 36 k-points): 7 s (bands at 15 k-points) and 10 s (bands at 30 k-points) on 4 vCPUs (AMD EPYC).", "r²SCAN+SOC single point with band energies (12 atoms, 36 k-points, with a search for the band edges over many further k-points): 12 s on 16 vCPUs (AMD EPYC).", "Together these used 6.8 vCPU-minutes."]}}